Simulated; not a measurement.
{"formula": "CuFeS2", "space_group": "I-42d", "property": "relaxed structure and ground state", "method": {"name": "LDA", "program": "dft", "in_general": "The crystal is relaxed with density functional theory in a plane-wave PAW code, using LDA, the local density approximation, with spin. DFT starts from a learned potential's guess (PET-MAD or PET-OMat) where that lies near the starting structure, and from the starting structure too where the guess goes far. A few collinear magnetic orders are tried wherever a moment survives, and the relaxation keeps the starting symmetry unless such an order lowers it. All this is at 0 K, for perfectly ordered crystals, without zero-point energy, spin–orbit coupling, a Hubbard U or long-range dispersion forces.", "caveats": ["The ground state's runs didn't search the filling of the open d or f shell, so a state of lower energy, perhaps with a gap, may have been missed.", "Its PAW files were made for PBE, and in tests two programs' LDA formation energies typically differed by 0.01 eV per atom, and by 0.02 in oxides."]}, "values": {"volume_Å3_per_atom": 15.88, "density_g_per_cm3": 4.8, "formation_energy_eV_per_atom": -0.361, "band_gap_eV": 0.0, "magnetic_order": "antiferromagnetic", "net_spin_moment_μB_per_formula_unit": 0.0, "largest_atomic_spin_moment_μB": 1.98}, "structure": {"cell": {"a": 5.035, "c": 10.024}, "sites": [["Cu", "4a", 0, 0, 0], ["Fe", "4b", 0, 0, 0.5], ["S", "8d", 0.2659, 0.25, 0.125]], "relaxed_in": "LDA", "starting_structure": "a measured one from the Crystallography Open Database", "before_relaxation": {"space_group": "I-42d", "cell": {"a": 5.289, "c": 10.422}, "sites": [["Cu", "4a", 0, 0, 0], ["Fe", "4b", 0, 0, 0.5], ["S", "8d", 0.2574, 0.25, 0.125]]}}, "measured": ["Measured at an unlisted temperature: a = 5.289 Å and c = 10.422 Å (Elliot, Acta Crystallographica B, 2010; COD 2104742). The relaxed volume is 12.8% smaller. In the measured cell, the relaxed fractional coordinates put every atom within 0.05 Å of its measured place."], "notes_on_the_results": {"notes": ["Relaxed CuFeS₂: space group I-42d, 8 atoms in the primitive cell, 15.88 Å³ per atom, 4.80 g/cm³", "Neighbours: Cu has 4 S at 2.22 Å [CuS₄ tetrahedron]. Fe has 4 S at 2.13 Å [FeS₄ tetrahedron]. S has 2 Fe at 2.13 Å and 2 Cu at 2.22 Å. The shortest Cu–Cu distance is 3.55 Å, Cu–Fe 3.55 Å and Fe–Fe 3.55 Å.", "Formation energy: −0.361 eV per atom, from fcc Cu (space group Fm-3m), hcp Fe (space group P6_3/mmc; LDA puts this form 160 meV per atom lower than bcc Fe) and orthorhombic S₈ (space group Fddd).", "Magnetism: antiferromagnetic, with no net moment. Spins are opposed in all of the Fe–Fe pairs at 3.55 Å and in none at 5.04 Å. The spins form alternating (001) layers, 2.5 Å apart. The moments within atomic spheres, whose radii are about 0.4 of each atom's shortest bond and so grow with it, are Fe ±1.98 μB.", "This is the lowest state found from 13 collinear starts. On the structure relaxed from parallel spins, rougher runs with fewer k-points give the states these energies in meV per Fe, by the share of Fe–Fe pairs that are opposed: this order (all at 3.51 Å), −9.3; no moments, 0. With each relaxed and with the full k-points, this state lies 38 meV per Fe below the state without moments.", "This order ends lower than in the list, after a relaxation that strains the crystal by up to 1.4%.", "Band gap (LDA): none, so it is a metal. The density of states at the Fermi level, averaged over about 0.1 eV, is 0.50 per eV per atom."]}, "run_times": {"this_calculation": ["LDA single point, 14 runs: from 3 s (8 atoms, 245 k-points, light settings) to 45 s (8 atoms, 800 k-points, spin-polarised) on 4 vCPUs, summing to 5.0 min.", "LDA single point, 5 runs (16 atoms, 128 k-points, spin-polarised, light settings): 20 to 47 s each on 16 vCPUs (AMD EPYC), summing to 2.8 min.", "LDA relaxation, 6 runs (8 atoms, spin-polarised): from 68 s (245 k-points, 7 steps) to 5.9 min (288 k-points, 6 steps) on 4 vCPUs, summing to 13 min.", "LDA relaxation, 2 runs (8 atoms, spin-polarised): 32 s (245 k-points, 8 steps) and 79 s (400 k-points, 6 steps) on 16 vCPUs.", "LDA single point with band energies (8 atoms, 800 k-points, bands at 231 k-points, spin-polarised): 33 s on 16 vCPUs (AMD EPYC).", "Together these used 2.6 vCPU-hours."]}}